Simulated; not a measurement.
{"formula": "Pb2CuPuO8", "space_group": "C2/m", "property": "effective masses", "method": {"name": "r²SCAN without spin–orbit coupling or phonons, as the bare bands' conductivity masses, averaged over each edge's carriers at 300 K", "program": "The DFT code and BoltzTraP2 26.3.1", "known_error": "We have no test on magnets or on f bands, whose masses depend strongly on the functional."}, "notes": ["A carrier's mass is the harmonic mean over directions.", "The distance to the next band is the least at one k-point, among the states within 0.1 eV of the edge.", "The masses are averaged over magnetic domains.", "The moments are held in their order, which a real crystal may have lost at 300 K. Another order, even of nearly the same energy, can halve or double a heavy mass.", "In reality an actinide's 5f bands are much changed by spin–orbit coupling and by correlation, which are left out, so the figures for any edge that is made of them are only a rough guide.", "The remaining notes are on the crystal's structure and ground state.", "A partly filled 5f shell has several states in r²SCAN, and a calculation can end in one that is up to 0.1 eV per atom above the lowest, with another gap and another ranking of the magnetic orders.", "r²SCAN puts the filled 5f levels of plutonium too high and the empty ones too low, so the real gap may be much wider than r²SCAN's, as it was by 1.5 to 2 eV in our tests of three dioxides.", "r²SCAN can choose the wrong magnetic order, or give one to a crystal that really has none."], "caution": "Some of these results are doubtful; see the notes after them.", "structure": {"cell": {"a": 7.367, "b": 6.988, "c": 6.514, "beta": 96.83}, "sites": [["Pb", "4i", 0.4569, 0, 0.2365], ["Cu", "2a", 0, 0, 0], ["Pu", "2c", 0, 0, 0.5], ["O", "4g", 0, 0.2933, 0], ["O", "4h", 0, 0.3102, 0.5], ["O", "4i", 0.1672, 0, 0.241], ["O", "4i", 0.2007, 0, 0.6942]], "relaxed_in": "r²SCAN", "starting_structure": "a calculated one from the Alexandria database"}, "values": {"electron_mass_mₑ": 0.95, "electron_masses_by_direction_mₑ": {"along b": 0.54, "at 2° from the normal to the ab plane": 0.88, "at 2° from a": 6.3}, "electron_density_of_states_mass_mₑ": 2.2, "effective_density_of_conduction_states_at_300_K_per_cm3": 8.1e+19, "distance_to_the_next_conduction_band_of_its_spin_eV": 0.29, "hole_mass_mₑ": 2.7, "hole_masses_by_direction_mₑ": {"along b": 1.6, "at 9° from a": 2.7, "at 9° from the normal to the ab plane": 9.4}, "hole_density_of_states_mass_mₑ": 4.8, "effective_density_of_valence_states_at_300_K_per_cm3": 2.7e+20, "distance_to_the_next_valence_band_of_its_spin_eV": 0.08}, "ground_state": {"method": "r²SCAN", "program": "dft", "energy_above_hull_meV_per_atom": 63, "magnetic_order": "antiferromagnetic"}, "notes_on_the_results": {"notes": ["HSE06 puts a band edge in another valley, so the masses may differ from these.", "The gap of these bands, 0.69 eV, is well under HSE06's, 2.09, so their edges may be other states than the real ones, or have other shapes.", "The magnetic cell is twice as large as the crystal's primitive cell. That folds the bands, so the next band can be the same one, brought from another wavevector.", "The remaining notes are on the crystal's structure and ground state.", "The ground state's moments on plutonium are the spins alone, without the orbital moments that spin–orbit coupling brings. The real moments on plutonium, and their order, may be quite different, or they may vanish."]}, "run_times": {"this_property": ["r²SCAN single point with band energies, 5 runs (24 atoms, 128 k-points, spin-polarised): from 3.3 min (bands at 273 k-points) to 4.0 min (bands at 320 k-points) on 16 vCPUs (Intel Xeon), summing to 19 min.", "BoltzTraP2, band interpolation and Boltzmann transport (24 atoms, 8 bands, 616 irreducible k-points): 7 s on 4 vCPUs (Intel Xeon).", "Together these used 5.0 vCPU-hours."]}}